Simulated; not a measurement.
{"formula": "Ba3RhZn", "space_group": "Pmmn", "property": "plasma frequency and Fermi velocity", "method": {"name": "r²SCAN+rVV10", "program": "The DFT code and BoltzTraP2 26.3.1", "known_error": "In our tests on 28 metals, its plasma frequencies missed the measured ones by 13% in the median and were mostly too high, most of all in the magnets Fe and FeSn, at 1.7 and 2.6 times the measured."}, "notes": ["BoltzTraP2 interpolated the bands from 649 irreducible k-points. The sums over the Fermi surface are at 300 K, without spin–orbit coupling. The plasma frequency is Drude's, unscreened. All electrons are taken to have one mean free path λ, which isn't calculated. Correlations that make electrons heavier are left out."], "values": {"plasma_frequency_eV": 2.07, "rms_fermi_velocity_1e5_m_per_s": 2.37, "resistivity_times_mean_free_path_1e-16_ohm_m2": 30.8, "lowest_plasma_frequency_eV": 1.77, "highest_plasma_frequency_eV": 2.38, "resistivity_times_mean_free_path_along_best_axis_1e-16_ohm_m2": 28.1, "resistivity_times_mean_free_path_along_worst_axis_1e-16_ohm_m2": 35.7}, "structure": {"origin_choice": 2, "cell": {"a": 4.371, "b": 11.296, "c": 7.575}, "sites": [["Ba", "2a", 0.25, 0.25, 0.1714], ["Ba", "4e", 0.25, 0.0687, 0.7381], ["Rh", "2b", 0.25, 0.75, 0.1436], ["Zn", "2b", 0.25, 0.75, 0.4716]], "relaxed_in": "r²SCAN+rVV10", "starting_structure": "a calculated one from the Alexandria database"}, "ground_state": {"method": "r²SCAN+rVV10", "program": "dft", "energy_above_hull_meV_per_atom": 78, "magnetic_order": "none"}, "notes_on_the_results": {"notes": ["The plasma frequency is 2.38 eV along c, 2.02 along a and 1.77 along b, with a root mean square of 2.07. On their own k-mesh, these sums have 1.09 states per eV and atom at the Fermi level.", "The resistivity times λ is 28.1 × 10⁻¹⁶ Ω m² along a, 29.6 along c and 35.7 along b, with a harmonic mean of 30.8."]}, "run_times": {"this_property": ["r²SCAN+rVV10 single point with band energies, 7 runs (10 atoms, 126 k-points): from 11 s (bands at 108 k-points) to 31 s (bands at 649 k-points) on 16 vCPUs (AMD EPYC), summing to 2.5 min.", "BoltzTraP2, band interpolation and Boltzmann transport, 4 runs (10 atoms): from 3 s (7 bands, 46 irreducible k-points) to 5 s (8 bands, 649 irreducible k-points) on 4 vCPUs (AMD EPYC), summing to 14 s.", "Together these used 40 vCPU-minutes."]}}